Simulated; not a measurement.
{"formula": "MnF5", "space_group": "Pnma", "property": "infrared spectrum", "method": {"name": "r²SCAN+U+rVV10 (U = 1.7 eV on Mn), from the harmonic vibrations at Γ and the Born charges, with those charges from Berry phases, and with the electronic permittivity in HSE06", "program": "dft", "known_error": "In our tests of r²SCAN on 200 measured infrared and Raman lines of 41 crystals, half of the frequencies were within 1.6% and nine in ten within 7%, soft ones worst, but no intensity was compared with a measurement; none of those tests was on a magnet."}, "notes": ["In our tests HSE06's electronic permittivity was 5% below the measured one in MnO, and 7 to 25% below PBEsol+U's in four oxides.", "By symmetry, the optical modes are 11Ag + 7B1g + 11B2g + 7B3g, seen in Raman spectra alone; 10B1u + 6B2u + 10B3u, seen in infrared spectra alone; and 7Au, seen in neither.", "Only a few kinds of bond are examined in naming a mode's motion, so it may also stretch others.", "The lines are at their harmonic, transverse frequencies, and a negative one is imaginary. Stability away from Γ wasn't calculated. Intensities are areas, averaged over directions and for a mole of the formula as it's written. A relative one has the largest as 100, and is null where symmetry forbids the line. Brackets give the direction of the field that is absorbed. Only the main shares of the kinetic energy are given.", "The remaining notes are on the crystal's structure and ground state.", "In our tests on five chlorides and bromides, the gap in r²SCAN with a U was up to 1.5 eV too narrow. We have tested no fluoride, whose gap may be several eV too narrow.", "r²SCAN+U+rVV10 can choose the wrong magnetic order, or give one to a crystal that really has none."], "caution": "The crystal's structure or ground state is in some doubt; see the notes after the results.", "structure": {"cell": {"a": 5.25, "b": 7.877, "c": 7.502}, "sites": [["Mn", "4c", 0.264, 0.25, 0.0783], ["F", "4c", 0.0888, 0.25, 0.3047], ["F", "4c", 0.4257, 0.25, 0.8833], ["F", "4c", 0.4804, 0.25, 0.5305], ["F", "8d", 0.2273, 0.536, 0.6191]], "relaxed_in": "r²SCAN+U+rVV10 (U = 1.7 eV on Mn)", "starting_structure": "a guess, made by putting other elements into another crystal's structure, and relaxing or resizing it with learned potentials"}, "values": {"infrared_active_lines": 26, "strongest_line_cm-1": null, "as_calculated_for_the_unstable_structure": {"strongest_line_cm-1": 678, "its_intensity_km_per_mol": 585, "total_intensity_km_per_mol": 2013, "highest_polar_longitudinal_frequency_cm-1": 803, "lines": [{"frequency_cm-1": -53, "symmetry": "B1g", "relative_intensity": null, "raman_active": true, "kinetic_energy": "F 99%"}, {"frequency_cm-1": -44, "symmetry": "B3g", "relative_intensity": null, "raman_active": true, "kinetic_energy": "F 100%"}, {"frequency_cm-1": -6, "symmetry": "B2g", "relative_intensity": null, "raman_active": true, "kinetic_energy": "F 63%, Mn 37%"}, {"frequency_cm-1": 27, "symmetry": "B2u (∥ b)", "relative_intensity": 0, "raman_active": false, "kinetic_energy": "F 100%"}, {"frequency_cm-1": 30, "symmetry": "Au", "relative_intensity": null, "raman_active": false, "kinetic_energy": "F 80%, Mn 20%"}, {"frequency_cm-1": 42, "symmetry": "Ag", "relative_intensity": null, "raman_active": true, "kinetic_energy": "F 60%, Mn 40%"}, {"frequency_cm-1": 45, "symmetry": "Au", "relative_intensity": null, "raman_active": false, "kinetic_energy": "F 97%"}, {"frequency_cm-1": 62, "symmetry": "B3g", "relative_intensity": null, "raman_active": true, "kinetic_energy": "F 83%, Mn 17%"}, {"frequency_cm-1": 82, "symmetry": "B1g", "relative_intensity": null, "raman_active": true, "kinetic_energy": "F 63%, Mn 37%"}, {"frequency_cm-1": 98, "symmetry": "B1u (∥ c)", "relative_intensity": 0, "raman_active": false, "kinetic_energy": "F 89%"}, {"frequency_cm-1": 101, "symmetry": "B3u (∥ a)", "relative_intensity": 24, "raman_active": false, "kinetic_energy": "F 88%"}, {"frequency_cm-1": 109, "symmetry": "B2g", "relative_intensity": null, "raman_active": true, "kinetic_energy": "F 83%, Mn 17%"}, {"frequency_cm-1": 111, "symmetry": "Ag", "relative_intensity": null, "raman_active": true, "kinetic_energy": "F 89%"}, {"frequency_cm-1": 114, "symmetry": "B3u (∥ a)", "relative_intensity": 15, "raman_active": false, "kinetic_energy": "F 85%, Mn 15%"}, {"frequency_cm-1": 128, "symmetry": "B1u (∥ c)", "relative_intensity": 0, "raman_active": false, "kinetic_energy": "F 93%"}, {"frequency_cm-1": 131, "symmetry": "B1g", "relative_intensity": null, "raman_active": true, "kinetic_energy": "F 100%"}, {"frequency_cm-1": 148, "symmetry": "B2u (∥ b)", "relative_intensity": 0, "raman_active": false, "kinetic_energy": "F 100%"}, {"frequency_cm-1": 158, "symmetry": "Ag", "relative_intensity": null, "raman_active": true, "kinetic_energy": "F 92%"}, {"frequency_cm-1": 160, "symmetry": "B2g", "relative_intensity": null, "raman_active": true, "kinetic_energy": "F 100%"}, {"frequency_cm-1": 189, "symmetry": "B3u (∥ a)", "relative_intensity": 11, "raman_active": false, "kinetic_energy": "F 75%, Mn 25%"}, {"frequency_cm-1": 203, "symmetry": "Ag", "relative_intensity": null, "raman_active": true, "kinetic_energy": "F 75%, Mn 25%"}, {"frequency_cm-1": 209, "symmetry": "Au", "relative_intensity": null, "raman_active": false, "kinetic_energy": "F 100%"}, {"frequency_cm-1": 211, "symmetry": "B1u (∥ c)", "relative_intensity": 3, "raman_active": false, "kinetic_energy": "F 94%"}, {"frequency_cm-1": 215, "symmetry": "B3g", "relative_intensity": null, "raman_active": true, "kinetic_energy": "F 96%"}, {"frequency_cm-1": 223, "symmetry": "B2g", "relative_intensity": null, "raman_active": true, "kinetic_energy": "F 93%"}, {"frequency_cm-1": 226, "symmetry": "Au", "relative_intensity": null, "raman_active": false, "kinetic_energy": "F 83%, Mn 17%"}, {"frequency_cm-1": 228, "symmetry": "B3g", "relative_intensity": null, "raman_active": true, "kinetic_energy": "F 74%, Mn 26%"}, {"frequency_cm-1": 258, "symmetry": "Ag", "relative_intensity": null, "raman_active": true, "kinetic_energy": "F 85%, Mn 15%"}, {"frequency_cm-1": 258, "symmetry": "B3u (∥ a)", "relative_intensity": 0, "raman_active": false, "kinetic_energy": "F 86%"}, {"frequency_cm-1": 265, "symmetry": "B2u (∥ b)", "relative_intensity": 0, "raman_active": false, "kinetic_energy": "F 100%"}, {"frequency_cm-1": 277, "symmetry": "B1g", "relative_intensity": null, "raman_active": true, "kinetic_energy": "F 99%"}, {"frequency_cm-1": 277, "symmetry": "B1u (∥ c)", "relative_intensity": 0, "raman_active": false, "kinetic_energy": "Mn 53%, F 47%"}, {"frequency_cm-1": 291, "symmetry": "B2u (∥ b)", "relative_intensity": 4, "raman_active": false, "kinetic_energy": "F 85%"}, {"frequency_cm-1": 292, "symmetry": "Au", "relative_intensity": null, "raman_active": false, "kinetic_energy": "F 79%, Mn 21%"}, {"frequency_cm-1": 294, "symmetry": "B3g", "relative_intensity": null, "raman_active": true, "kinetic_energy": "F 87%"}, {"frequency_cm-1": 296, "symmetry": "B1g", "relative_intensity": null, "raman_active": true, "kinetic_energy": "F 88%"}, {"frequency_cm-1": 298, "symmetry": "B2g", "relative_intensity": null, "raman_active": true, "kinetic_energy": "F 54%, Mn 46%"}, {"frequency_cm-1": 310, "symmetry": "B3u (∥ a)", "relative_intensity": 18, "raman_active": false, "kinetic_energy": "F 87%"}, {"frequency_cm-1": 313, "symmetry": "Ag", "relative_intensity": null, "raman_active": true, "kinetic_energy": "F 84%, Mn 16%"}, {"frequency_cm-1": 330, "symmetry": "B1u (∥ c)", "relative_intensity": 14, "raman_active": false, "kinetic_energy": "F 70%, Mn 30%"}, {"frequency_cm-1": 334, "symmetry": "B2g", "relative_intensity": null, "raman_active": true, "kinetic_energy": "F 72%, Mn 28%"}, {"frequency_cm-1": 348, "symmetry": "B1u (∥ c)", "relative_intensity": 0, "raman_active": false, "kinetic_energy": "F 94%"}, {"frequency_cm-1": 350, "symmetry": "B2g", "relative_intensity": null, "raman_active": true, "kinetic_energy": "F 92%"}, {"frequency_cm-1": 360, "symmetry": "Au", "relative_intensity": null, "raman_active": false, "kinetic_energy": "F 100%"}, {"frequency_cm-1": 360, "symmetry": "Ag", "relative_intensity": null, "raman_active": true, "kinetic_energy": "F 70%, Mn 30%"}, {"frequency_cm-1": 362, "symmetry": "B3g", "relative_intensity": null, "raman_active": true, "kinetic_energy": "F 100%"}, {"frequency_cm-1": 364, "symmetry": "B2u (∥ b)", "relative_intensity": 1, "raman_active": false, "kinetic_energy": "F 90%"}, {"frequency_cm-1": 364, "symmetry": "B1g", "relative_intensity": null, "raman_active": true, "kinetic_energy": "F 91%"}, {"frequency_cm-1": 365, "symmetry": "B3u (∥ a)", "relative_intensity": 2, "raman_active": false, "kinetic_energy": "F 69%, Mn 31%"}, {"frequency_cm-1": 457, "symmetry": "B3u (∥ a)", "relative_intensity": 27, "raman_active": false, "kinetic_energy": "F 98%", "motion": "stretches Mn–F"}, {"frequency_cm-1": 459, "symmetry": "Ag", "relative_intensity": null, "raman_active": true, "kinetic_energy": "F 99%", "motion": "stretches Mn–F"}, {"frequency_cm-1": 485, "symmetry": "B1u (∥ c)", "relative_intensity": 34, "raman_active": false, "kinetic_energy": "F 98%", "motion": "stretches Mn–F"}, {"frequency_cm-1": 505, "symmetry": "B2g", "relative_intensity": null, "raman_active": true, "kinetic_energy": "F 98%", "motion": "stretches Mn–F"}, {"frequency_cm-1": 610, "symmetry": "B3u (∥ a)", "relative_intensity": 5, "raman_active": false, "kinetic_energy": "F 99%", "motion": "stretches Mn–F"}, {"frequency_cm-1": 616, "symmetry": "Ag", "relative_intensity": null, "raman_active": true, "kinetic_energy": "F 98%", "motion": "stretches Mn–F"}, {"frequency_cm-1": 630, "symmetry": "B1u (∥ c)", "relative_intensity": 9, "raman_active": false, "kinetic_energy": "F 97%", "motion": "stretches Mn–F"}, {"frequency_cm-1": 643, "symmetry": "B2g", "relative_intensity": null, "raman_active": true, "kinetic_energy": "F 96%", "motion": "stretches Mn–F"}, {"frequency_cm-1": 678, "symmetry": "B3u (∥ a)", "relative_intensity": 100, "raman_active": false, "kinetic_energy": "F 81%, Mn 19%", "motion": "stretches Mn–F"}, {"frequency_cm-1": 695, "symmetry": "Ag", "relative_intensity": null, "raman_active": true, "kinetic_energy": "F 78%, Mn 22%", "motion": "stretches Mn–F"}, {"frequency_cm-1": 702, "symmetry": "B1u (∥ c)", "relative_intensity": 0, "raman_active": false, "kinetic_energy": "F 77%, Mn 23%", "motion": "stretches Mn–F"}, {"frequency_cm-1": 718, "symmetry": "Au", "relative_intensity": null, "raman_active": false, "kinetic_energy": "F 61%, Mn 39%", "motion": "stretches Mn–F"}, {"frequency_cm-1": 722, "symmetry": "B2g", "relative_intensity": null, "raman_active": true, "kinetic_energy": "F 73%, Mn 27%", "motion": "stretches Mn–F"}, {"frequency_cm-1": 724, "symmetry": "B2u (∥ b)", "relative_intensity": 37, "raman_active": false, "kinetic_energy": "F 62%, Mn 38%", "motion": "stretches Mn–F"}, {"frequency_cm-1": 730, "symmetry": "B3g", "relative_intensity": null, "raman_active": true, "kinetic_energy": "F 60%, Mn 40%", "motion": "stretches Mn–F"}, {"frequency_cm-1": 735, "symmetry": "B1u (∥ c)", "relative_intensity": 36, "raman_active": false, "kinetic_energy": "F 76%, Mn 24%", "motion": "stretches Mn–F"}, {"frequency_cm-1": 735, "symmetry": "B2g", "relative_intensity": null, "raman_active": true, "kinetic_energy": "F 74%, Mn 26%", "motion": "stretches Mn–F"}, {"frequency_cm-1": 751, "symmetry": "B1g", "relative_intensity": null, "raman_active": true, "kinetic_energy": "F 59%, Mn 41%", "motion": "stretches Mn–F"}, {"frequency_cm-1": 763, "symmetry": "Ag", "relative_intensity": null, "raman_active": true, "kinetic_energy": "F 70%, Mn 30%", "motion": "stretches Mn–F"}, {"frequency_cm-1": 773, "symmetry": "B3u (∥ a)", "relative_intensity": 0, "raman_active": false, "kinetic_energy": "F 70%, Mn 30%", "motion": "stretches Mn–F"}]}}, "ground_state": {"method": "r²SCAN+U+rVV10", "program": "dft", "energy_above_hull_meV_per_atom": 74, "magnetic_order": "ferromagnetic"}, "notes_on_the_results": {"notes": ["No line or strength counts as a value, since the structure is unstable.", "The Born charges, as means over directions and each element's atoms, are 4.20 for Mn and −0.84 for F. A line's dipole needn't follow from the mean Born charges, since their principal values run from 2.83 to 5.99 for Mn and from −2.81 to −0.20 for F.", "An imaginary frequency means that in r²SCAN+U+rVV10 the crystal would distort along that vibration. Moving the atoms along the vibration at 53i cm⁻¹ would lower the space group to P2_1/c.", "The remaining notes are on the crystal's structure and ground state.", "Another structure of this formula, one built by analogy with a form of CrF₅, in space group Pbcm, lies 16 meV per atom below the crystal."]}, "run_times": {"this_property": ["r²SCAN+U+rVV10 finite-difference Γ-point phonons with their ground state (24 atoms, 128 k-points, spin-polarised): 20 min on 16 vCPUs (Intel Xeon).", "r²SCAN+U+rVV10 single point with Berry-phase polarisation, 23 runs (24 atoms, 175 k-points, spin-polarised): 20 s to 1.7 min each on 16 vCPUs (Intel Xeon), summing to 24 min.", "HSE06 single point (24 atoms, 24 k-points, spin-polarised): 3.8 min on 16 vCPUs (Intel Xeon).", "HSE06 DFPT permittivity and Born charges with their ground state (24 atoms, 24 k-points, further k-points of its own for the field's response, spin-polarised): 6.6 min on 32 vCPUs (Intel Xeon).", "Together these used 16 vCPU-hours."]}}